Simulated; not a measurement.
{"formula": "Mg2SnS4", "space_group": "P4_122", "property": "band gap under pressure", "method": {"name": "r²SCAN, from cells of slightly less and more volume with the shape and atoms relaxed, at 0 K", "program": "dft", "known_error": "In our tests of r²SCAN on nine mostly stiff crystals without moments, the gap's dE/d ln V was on average 1.0 eV from the measured one and its dE/dP 7 meV per GPa, though a soft crystal's error per GPa can be many times that."}, "notes": ["The slopes leave out spin–orbit coupling, which can change them.", "The remaining notes are on the crystal's structure and ground state.", "The gap in r²SCAN is typically 20 to 30% too narrow, by our tests."], "caution": "Some of these results are doubtful; see the notes after them.", "structure": {"cell": {"a": 7.545, "c": 10.619}, "sites": [["Mg", "4a", 0, 0.2401, 0], ["Mg", "4c", 0.2529, 0.2529, 0.375], ["Sn", "4b", 0.5, 0.236, 0], ["S", "8d", 0.0136, 0.252, 0.7554], ["S", "8d", 0.253, 0.4789, 0.9913]], "relaxed_in": "r²SCAN", "starting_structure": "a calculated one from the Alexandria database"}, "values": {"gap_slope_with_pressure_meV_per_GPa": 9.1, "gap_slope_with_log_volume_eV": -0.62, "least_direct_gap_slope_with_log_volume_eV": -0.99, "hydrostatic_bulk_modulus_GPa": 68.5}, "ground_state": {"method": "r²SCAN", "program": "dft", "energy_above_hull_meV_per_atom": 12, "band_gap_eV": 1.91, "band_gap_with_spin_orbit_eV": 1.91, "magnetic_order": "none"}, "notes_on_the_results": {"notes": ["With 2% less and more volume (steps of 0.02 in ln V), and the shape and atoms relaxed, the pressure changes by +1.43 and −1.31 GPa, which is a bulk modulus of 68.5 GPa. Each 1% of volume changes a by 0.33% and c by 0.34%.", "The r²SCAN gap changes by +12 meV when squeezed and by −13 meV when stretched, so dE/d ln V is −0.62 eV and dE/dP is 9.1 meV per GPa.", "The least direct gap changes by +19 meV when squeezed and by −21 meV when stretched, so its dE/d ln V is −0.99 eV and its dE/dP is 14.5 meV per GPa.", "A slope of under 1 eV in the volume is within the method's error, so even its sign is unsure."]}, "run_times": {"this_property": ["r²SCAN relaxation in a fixed cell, 5 runs (28 atoms, 64 k-points): from 15 s (2 steps) to 23 s (3 steps) on 16 vCPUs (AMD EPYC), summing to 1.7 min.", "r²SCAN single point with band energies, 3 runs (28 atoms, 3×3×3 k-mesh, bands at 23 k-points): 12 to 13 s each on 16 vCPUs (AMD EPYC), summing to 38 s.", "Together these used 37 vCPU-minutes."]}}